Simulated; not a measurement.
{"formula": "Na3Sr2UO6", "space_group": "C2/m", "property": "refractive index and optical absorption", "method": {"name": "r²SCAN+U by independent particles, moved to HSE06's gap, without excitons, local fields, phonons or spin–orbit coupling", "program": "dft", "known_error": "We have no test on magnets, and in our tests on 54 other crystals with direct gaps over 1.2 eV, it missed the refractive index measured below the gap by 3% on average."}, "notes": ["In a magnet one shift for all transitions is crude, and those within an ion's own shell, which colour many such crystals, are missing. With uranium, spin–orbit coupling could lower the edge by anything from almost nothing to about 1.2 eV, and no value from this spectrum is corrected for that. If p, d or f levels of uranium form a band edge, spin–orbit coupling mixes them, which can brighten a weak or forbidden transition, though not one that parity forbids, and can shrink the spread between polarisations. r²SCAN+U misplaces the f levels of uranium, so the transitions from or to them are unreliable.", "Spin–orbit coupling, which is left out, splits a partly filled f shell, and may change the gap and this spectrum markedly.", "The onsets share the error of HSE06's gap. We have no test on such magnets, and in our tests on four magnetic dioxides of actinides HSE06 missed the measured gap by 0.3 eV on average.", "Coordinates of k are in the reciprocal axes of the conventional cell.", "The remaining notes are on the crystal's structure and ground state.", "The ground state's moments on uranium are the spins alone, without the orbital moments that spin–orbit coupling brings. The real moments on uranium, and their order, may be quite different, or they may vanish.", "In our tests on UO₂, CeO₂ and CeF₃, the gap in r²SCAN+U was about 1 to 3 eV too narrow (against the measured gaps in Chen and Kaltsoyannis, J. Phys. Chem. C 126, 11426, 2022; Lukens et al., Chemical Science, 2023; and Itoh et al., Journal of Luminescence, 2009).", "With spin–orbit coupling a gap in r²SCAN+U is usually too narrow, so it needn't be nearer the real one than the gap without.", "r²SCAN+U can choose the wrong magnetic order, or give one to a crystal that really has none."], "caution": "Some of these results are doubtful; see the notes after them.", "structure": {"cell": {"a": 6.168, "b": 10.756, "c": 5.896, "beta": 110.3}, "sites": [["Na", "2a", 0, 0, 0], ["Na", "4g", 0, 0.3455, 0], ["Sr", "4h", 0, 0.1677, 0.5], ["U", "2d", 0, 0.5, 0.5], ["O", "4i", 0.2763, 0, 0.7135], ["O", "8j", 0.2185, 0.3541, 0.7219]], "relaxed_in": "r²SCAN+U (U = 1 eV on uranium)", "starting_structure": "a calculated one from the Alexandria database"}, "values": {"refractive_index_at_long_wavelengths": 1.79, "electronic_permittivity": 3.22, "refractive_index_at_589_nm": 1.82, "refractive_index_at_589_nm_by_polarisation": {"perpendicular to the ab plane": 1.78, "along a": 1.85, "along b": 1.85}, "birefringence_at_long_wavelengths": 0.063, "birefringence_at_589_nm": 0.067, "abbe_number": 37, "onset_of_direct_absorption_at_1_per_μm_eV": 4.21, "onset_above_band_gap_eV": 0.23, "onset_of_direct_absorption_at_10_per_μm_eV": 5.82, "direct_absorption_at_589_nm_per_μm": 0, "efficiency_of_an_ideal_solar_cell_0.5_μm_thick_by_direct_absorption_percent": 0.0}, "ground_state": {"method": "r²SCAN+U", "program": "dft", "energy_above_hull_meV_per_atom": 0, "magnetic_order": "ferromagnetic", "kind_of_order_is_decided_in_this_method": false}, "notes_on_the_results": {"notes": ["Every transition is moved up by 1.24 eV, which makes the least direct gap 3.98 eV, as in HSE06. That is also its band gap.", "The transition across r²SCAN+U's least direct gap, at a point near k = (0, 0.67, 0), is forbidden or nearly so: its Kane energy 2|p|²/m is under 0.01 eV. The first transition at that point whose mean Kane energy is 1 eV or more lies 2.78 eV higher.", "Some polarisation reaches 1 per μm at 4.20 eV, but from 4.35 to 5.60 eV none does, and only at 5.68 eV do they all. The first polarisation lies along b and the last at 7° from c, 90° apart. In between, the strongest absorption falls back to 0.00 per μm, at 4.68 eV.", "Up to 11 eV, the mean ε₂, smoothed by 0.1 eV, has peaks of 2.9 at 6.3 eV, 4.8 at 8.0 eV and 3.3 at 10.2 eV.", "A weaker band lies below the main absorption, and the onset at 1 per μm may be either's.", "The remaining notes are on the crystal's structure and ground state.", "The magnetic order is undecided, since the lowest states are too close to rank with confidence.", "The gap depends on the order: in r²SCAN+U and on the same k-points, another state, with opposed spins and no net moment, has a gap that is 0.11 eV wider."]}, "run_times": {"this_property": ["HSE06 single point with band energies, 2 runs (12 atoms, 36 k-points, bands at 5 k-points, spin-polarised): 75 to 86 s each on 16 vCPUs.", "PBEsol+U single point, 2 runs (12 atoms, 20 k-points, spin-polarised): 7 to 10 s each on 4 vCPUs.", "PBEsol+U search for the lowest filling of the orbitals (12 atoms, 20 k-points, spin-polarised, light settings): 49 s on 4 vCPUs (AMD EPYC).", "r²SCAN+U single point with independent-particle optics, 2 runs (12 atoms, 240 k-points, spin-polarised): 49 s (1 k-point for the optics, 42 empty bands) and 6.1 min (61 empty bands, k·p interpolation between the k-points) on 16 vCPUs.", "Together these used 2.6 vCPU-hours."]}}